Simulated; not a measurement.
{"formula": "K2RhBr5", "space_group": "Cmcm", "property": "Bader charges", "method": {"name": "r²SCAN+rVV10, with Bader's analysis of the density", "program": "our DFT code", "known_error": "In our tests on over 100 crystals, our DFT code's and VASP's mean charges of an element differed by 0.01 e in the median, and by about 0.3 e at most, in perchlorates, where our DFT code's match a calculation with all the electrons."}, "notes": ["Sites are numbered by element in the order of the structure's list, and are given only where an element's atoms differ by 0.05 e or more.", "A Bader charge is not an oxidation state: in a salt it's usually smaller, and in an alloy it also counts how the atoms share the space.", "Our own script averages the atoms' charges, and gives any maximum of the density on a bond between two like atoms of a non-metal or metalloid to those atoms."], "caution": "The crystal's structure or ground state is in some doubt; see the notes after the results.", "structure": {"cell": {"a": 11.245, "b": 9.518, "c": 9.4}, "sites": [["K", "8g", 0.2419, 0.2441, 0.25], ["Rh", "4a", 0, 0, 0], ["Br", "4c", 0, 0.9116, 0.25], ["Br", "8e", 0.2231, 0, 0], ["Br", "8f", 0, 0.259, 0.049]], "relaxed_in": "r²SCAN+rVV10", "starting_structure": "a calculated one, made by putting other elements into a structure from the Materials Project or the Crystallography Open Database and relaxing it with the learned potential PET-OMat"}, "values": {"mean_charges_e": {"K": 0.86, "Rh": 0.71, "Br": -0.48}, "charges_of_unlike_sites_e": {"Br1": -0.33, "Br2": -0.54, "Br3": -0.5}, "mean_basin_volumes_Å3": {"K": 21.7, "Rh": 14.9, "Br": 35.5}}, "ground_state": {"method": "r²SCAN+rVV10", "program": "our DFT code", "energy_above_hull_meV_per_atom": 37, "magnetic_order": "none"}, "notes_on_the_results": {"notes": ["The basins leave out 6% of the cell, where the density is under 0.001 electrons per bohr³.", "The remaining notes are on the crystal's structure and ground state.", "In our tests on compounds of Rh, Ir, Pd, Pt or Au with oxygen or a halogen, so narrow a gap in r²SCAN+rVV10 was typically 45 to 65% narrower than HSE06's, which may itself be too wide."]}, "run_times": {"this_property": ["Our DFT code, r²SCAN+rVV10 single point with Bader charges (16 atoms, 72 k-points): 46 s on 4 vCPUs (Intel Xeon)."]}}